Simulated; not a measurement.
{"series": "The ions of Ti(SiH3)X3, in the gas", "what_changes": "the ligand X", "about": "These values are gathered from the members' own records, and the series may have further members that aren't given here. A pair of members is compared in the methods that have both. The methods disagree on it if two put it in opposite orders, each by more than any stated margin, and it's otherwise too close to tell if one is within that margin. Signs are counted likewise. A percentage is null where the mean size is within the margin. Agreement between methods doesn't show that they're right.", "quantities": [{"quantity": "the vertical ionisation energy, in eV", "methods_and_checks": ["Single points in PySCF, in a triple-zeta basis with diffuse functions (quadruple zeta for CCSD(T)), on ωB97X-D3(BJ) structures, with a shared spin–orbit shift and, unless the value is vertical, zero-point energy. A member may never have been made. The check that follows covers only the members that are marked as within it. On 24 measured vertical ionisation energies of transition metals' compounds (d⁰ and d¹⁰ halides and oxides, metallocenes and two carbonyls), ωB97M-V is off by a mean of 0.22 eV (2.3%), which passes the limit of 5% that was set beforehand, as do its trends."], "members": [{"member": "Ti(SiH3)Cl3 (X = Cl)", "ωB97M-V": 9.78, "PBE0-D3(BJ)": 9.53, "r²SCAN-D4": 9.38, "B2GP-PLYP-D3(BJ)": 9.6, "CCSD(T)": 9.72}, {"member": "Ti(SiH3)(NMe2)3 (X = NMe2, dimethylamido)", "ωB97M-V": 8.01, "PBE0-D3(BJ)": 7.72, "r²SCAN-D4": 7.53, "B2GP-PLYP-D3(BJ)": 7.71}, {"member": "Ti(SiH3)(OMe)3 (X = OMe, methoxo)", "ωB97M-V": 8.58, "PBE0-D3(BJ)": 8.33, "r²SCAN-D4": 8.16, "B2GP-PLYP-D3(BJ)": 8.31}], "agreement": {"margin": 0.05, "all methods": {"on_each_member's_sign": {"agree": 3, "disagree": 0}, "on_each_pair's_order": {"agree": 3, "disagree": 0}}, "PBE0-D3(BJ) against ωB97M-V": {"on_each_member's_sign": {"agree": 3, "disagree": 0}, "on_each_pair's_order": {"agree": 3, "disagree": 0}, "mean_difference": -0.263, "mean_absolute_difference_as_percent_of_the_mean_size": 3.0, "mean_absolute_difference_in_changes_between_members_as_percent_of_their_mean_size": 2.3}, "r²SCAN-D4 against ωB97M-V": {"on_each_member's_sign": {"agree": 3, "disagree": 0}, "on_each_pair's_order": {"agree": 3, "disagree": 0}, "mean_difference": -0.433, "mean_absolute_difference_as_percent_of_the_mean_size": 4.9, "mean_absolute_difference_in_changes_between_members_as_percent_of_their_mean_size": 4.5}, "B2GP-PLYP-D3(BJ) against ωB97M-V": {"on_each_member's_sign": {"agree": 3, "disagree": 0}, "on_each_pair's_order": {"agree": 3, "disagree": 0}, "mean_difference": -0.25, "mean_absolute_difference_as_percent_of_the_mean_size": 2.8, "mean_absolute_difference_in_changes_between_members_as_percent_of_their_mean_size": 6.8}}}, {"quantity": "the adiabatic ionisation energy, in eV", "methods_and_checks": ["Single points in PySCF, in a triple-zeta basis with diffuse functions (quadruple zeta for CCSD(T)), on ωB97X-D3(BJ) structures, with a shared spin–orbit shift and, unless the value is vertical, zero-point energy. A member may never have been made. Each ion has the lowest form that any start reached. Other isomers weren't searched for, and may lie lower. The check that follows covers only the members that are marked as within it. On 23 measured adiabatic ionisation energies of transition metals' compounds (small oxides, carbonyls, Cp compounds and three monofluorides), ωB97M-V is off by a mean of 0.22 eV (2.9%), which passes the limit of 5% that was set beforehand, as do its trends."], "members": [{"member": "Ti(SiH3)Cl3 (X = Cl)", "note": "Ti(SiH3)Cl3⁺ has 1 new Ti–H contact at a bonding distance (2.01 Å) and 1 new Si–Cl contact at a bonding distance (2.11 Å). So this value isn't comparable with an intact ion's.", "ωB97M-V": 7.64, "PBE0-D3(BJ)": 7.75, "r²SCAN-D4": 7.98, "B2GP-PLYP-D3(BJ)": 7.91, "CCSD(T)": 7.97}, {"member": "Ti(SiH3)(NMe2)3 (X = NMe2, dimethylamido)", "note": "Ti(SiH3)(NMe2)3⁺ has 1 new Si–N contact at a bonding distance (1.80 Å). So this value isn't comparable with an intact ion's.", "ωB97M-V": 5.86, "PBE0-D3(BJ)": 5.99, "r²SCAN-D4": 6.14, "B2GP-PLYP-D3(BJ)": 6.12}, {"member": "Ti(SiH3)(OMe)3 (X = OMe, methoxo)", "note": "Ti(SiH3)(OMe)3⁺ has 1 new Si–O contact at a bonding distance (1.73 Å). So this value isn't comparable with an intact ion's.", "ωB97M-V": 6.14, "PBE0-D3(BJ)": 6.36, "r²SCAN-D4": 6.53, "B2GP-PLYP-D3(BJ)": 6.3}], "agreement": {"margin": 0.05, "all methods": {"on_each_member's_sign": {"agree": 3, "disagree": 0}, "on_each_pair's_order": {"agree": 3, "disagree": 0}}, "PBE0-D3(BJ) against ωB97M-V": {"on_each_member's_sign": {"agree": 3, "disagree": 0}, "on_each_pair's_order": {"agree": 3, "disagree": 0}, "mean_difference": 0.153, "mean_absolute_difference_as_percent_of_the_mean_size": 2.3, "mean_absolute_difference_in_changes_between_members_as_percent_of_their_mean_size": 6.2}, "r²SCAN-D4 against ωB97M-V": {"on_each_member's_sign": {"agree": 3, "disagree": 0}, "on_each_pair's_order": {"agree": 3, "disagree": 0}, "mean_difference": 0.337, "mean_absolute_difference_as_percent_of_the_mean_size": 5.1, "mean_absolute_difference_in_changes_between_members_as_percent_of_their_mean_size": 6.2}, "B2GP-PLYP-D3(BJ) against ωB97M-V": {"on_each_member's_sign": {"agree": 3, "disagree": 0}, "on_each_pair's_order": {"agree": 3, "disagree": 0}, "mean_difference": 0.23, "mean_absolute_difference_as_percent_of_the_mean_size": 3.5, "mean_absolute_difference_in_changes_between_members_as_percent_of_their_mean_size": 6.2}}}, {"quantity": "the adiabatic electron affinity, in eV", "methods_and_checks": ["Single points in PySCF, in a triple-zeta basis with diffuse functions (quadruple zeta for CCSD(T)), on ωB97X-D3(BJ) structures, with a shared spin–orbit shift and, unless the value is vertical, zero-point energy. A member may never have been made. Each ion has the lowest form that any start reached. Other isomers weren't searched for, and may lie lower. The check that follows covers only the members that are marked as within it. On 36 measured adiabatic electron affinities of transition metals' compounds (mostly oxides and carbonyls, with only two halides), ωB97M-V is off by a mean of 0.20 eV (9.8%), which passes the limit of 12% that was set beforehand, as do its trends."], "members": [{"member": "Ti(SiH3)Cl3 (X = Cl)", "ωB97M-V": 2.83, "PBE0-D3(BJ)": 2.69, "r²SCAN-D4": 2.43, "B2GP-PLYP-D3(BJ)": 2.48, "CCSD(T)": 2.55}, {"member": "Ti(SiH3)(NMe2)3 (X = NMe2, dimethylamido)", "ωB97M-V": 0.95, "PBE0-D3(BJ)": 0.81, "r²SCAN-D4": 0.59, "B2GP-PLYP-D3(BJ)": 0.49}, {"member": "Ti(SiH3)(OMe)3 (X = OMe, methoxo)", "ωB97M-V": 1.02, "PBE0-D3(BJ)": 0.87, "r²SCAN-D4": 0.65, "B2GP-PLYP-D3(BJ)": 0.61}], "agreement": {"margin": 0.05, "all methods": {"on_each_member's_sign": {"agree": 3, "disagree": 0}, "on_each_pair's_order": {"agree": 3, "disagree": 0}}, "PBE0-D3(BJ) against ωB97M-V": {"on_each_member's_sign": {"agree": 3, "disagree": 0}, "on_each_pair's_order": {"agree": 3, "disagree": 0}, "mean_difference": -0.143, "mean_absolute_difference_as_percent_of_the_mean_size": 9.0, "mean_absolute_difference_in_changes_between_members_as_percent_of_their_mean_size": 0.5}, "r²SCAN-D4 against ωB97M-V": {"on_each_member's_sign": {"agree": 3, "disagree": 0}, "on_each_pair's_order": {"agree": 3, "disagree": 0}, "mean_difference": -0.377, "mean_absolute_difference_as_percent_of_the_mean_size": 23.5, "mean_absolute_difference_in_changes_between_members_as_percent_of_their_mean_size": 2.1}, "B2GP-PLYP-D3(BJ) against ωB97M-V": {"on_each_member's_sign": {"agree": 3, "disagree": 0}, "on_each_pair's_order": {"agree": 3, "disagree": 0}, "mean_difference": -0.407, "mean_absolute_difference_as_percent_of_the_mean_size": 25.4, "mean_absolute_difference_in_changes_between_members_as_percent_of_their_mean_size": 5.9}}}, {"quantity": "the peak of the total cross section for ionisation by electrons, in Å²", "methods_and_checks": ["The binary-encounter-Bethe (BEB) model, on PySCF's Hartree–Fock orbitals with its threshold moved to DFT's ionisation energy, or on G₀W₀'s levels from ωB97X-D3(BJ). Both have core potentials beyond Ne. On 1 measured peak cross section of a transition metal's compound, BEB on Hartree–Fock's levels is off by 0.30 Å² (2.0%), but that is too few to judge."], "members": [{"member": "Ti(SiH3)Cl3 (X = Cl)", "BEB on Hartree–Fock's levels": 16.1, "BEB on G₀W₀'s levels": 18.2}, {"member": "Ti(SiH3)(NMe2)3 (X = NMe2, dimethylamido)", "BEB on Hartree–Fock's levels": 30.8, "BEB on G₀W₀'s levels": 35.6}, {"member": "Ti(SiH3)(OMe)3 (X = OMe, methoxo)", "BEB on Hartree–Fock's levels": 20.1, "BEB on G₀W₀'s levels": 23.3}], "agreement": {"BEB on G₀W₀'s levels against BEB on Hartree–Fock's levels": {"on_each_member's_sign": {"agree": 3, "disagree": 0}, "on_each_pair's_order": {"agree": 3, "disagree": 0}, "mean_difference": 3.37, "mean_absolute_difference_as_percent_of_the_mean_size": 15.1, "mean_absolute_difference_in_changes_between_members_as_percent_of_their_mean_size": 18.4}}}, {"quantity": "the mean static electronic polarisability, in Å³", "methods_and_checks": ["ωB97M-V without its VV10 term, in PySCF, with all electrons in x2c-TZVPPall and diffuse functions. The polarisability is the electronic part alone, from the dipole in small static fields. The check that follows covers only the members that are marked as within it. On 16 measured polarisabilities (of hydrides, halides, three metallocenes and OsO4), ωB97M-V is off by a mean of 0.31 Å³ (3.6%), which passes the limit of 6% that was set beforehand, as do its trends."], "members": [{"member": "Ti(SiH3)Cl3 (X = Cl)", "ωB97M-V": 16.6}, {"member": "Ti(SiH3)(NMe2)3 (X = NMe2, dimethylamido)", "ωB97M-V": 27.2}, {"member": "Ti(SiH3)(OMe)3 (X = OMe, methoxo)", "ωB97M-V": 19.2}]}]}